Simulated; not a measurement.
{"formula": "SiBiP", "space_group": "Cc", "property": "electric field gradients and quadrupole couplings", "method": {"name": "r²SCAN+rVV10", "program": "dft", "known_error": "In our tests on 74 crystals, 83 quadrupole couplings of various elements lay typically 10% from the measured ones, and within 25% four times in five, though small ones can be far off."}, "notes": ["The gradients are for atoms at rest. Vzz is the tensor's principal value of largest size. A coupling is the size of eQVzz/h, for the isotope's tabulated quadrupole moment Q (Stone, IAEA, INDC(NDS)-0833, 2021, and for Bi arXiv:2503.19488). The gradients are calculated with harder PAW data than usual, which can change the gradients at elements other than Bi by about a tenth.", "Spin–orbit coupling is left out, which can move the gradients at and beside Bi. In our tests it moved some heavy elements' by next to nothing, and Bi's in Bi₂Se₃ by over half."], "caution": "Some of these results are doubtful; see the notes after them.", "structure": {"cell": {"a": 15.515, "b": 3.457, "c": 6.044, "beta": 113.01}, "sites": [["Si", "4a", 0, 0.2384, 0], ["Bi", "4a", 0.19, 0.1819, 0.1932], ["P", "4a", 0.4277, 0.2396, 0.7597]], "relaxed_in": "r²SCAN+rVV10", "starting_structure": "a calculated one from the Alexandria database"}, "values": {"sites": {"Si": {"Vzz_1e21_V_per_m2": -0.53, "asymmetry": 0.57}, "Bi": {"Vzz_1e21_V_per_m2": -30.6, "asymmetry": 0.09, "Vzz_axis": "at 13° to its shortest bond (to Si)", "isotope": "209Bi", "quadrupole_coupling_size_MHz": 312, "highest_NQR_line_MHz": 52.0}, "P": {"Vzz_1e21_V_per_m2": -4.22, "asymmetry": 0.09}}}, "ground_state": {"method": "r²SCAN+rVV10", "program": "dft", "energy_above_hull_meV_per_atom": 41, "magnetic_order": "none"}, "notes_on_the_results": {"notes": ["At Bi, a coarser mesh of k-points changes the gradient by 7%.", "Among the atoms of Bi, Vzz lies along 2 different directions.", "By Löwdin's projections, Bi's p orbital along the axis of Vzz holds 1.06 electrons, and the two across it 0.98 each on average. These counts move charge from anions to cations, so they compare only between sites with like neighbours, and to about 0.03 electron. In our tests an imbalance of under 0.2 electron followed the gradient poorly.", "At Si and P, a coarser mesh of k-points may change the gradient by up to a quarter, or by 0.04 × 10²¹ V/m² where it is small."]}, "run_times": {"this_property": ["r²SCAN+rVV10 single point with electric field gradients, 2 runs (6 atoms, 800 eV cutoff): 40 s (1,296 k-points) and 50 s (3,072 k-points) on 16 vCPUs.", "r²SCAN+rVV10 single point (6 atoms, 588 k-points): 9 s on 16 vCPUs (AMD EPYC).", "Together these used 26 vCPU-minutes."]}}